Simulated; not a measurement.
{"formula": "AgS2O6F2", "space_group": "P2_1/c", "property": "relaxed structure and formation energy", "method": {"name": "r²SCAN", "program": "dft", "known_error": "On oxides and halides in our tests, it missed measured formation enthalpies by 0.07 eV per atom and volumes by 1% on average. Its competing phases and elements may have used any of our builds. Put on one zero, their energies agreed within 0.13 meV per atom in nine of ten, but about one magnetic run in fifty ended in another state."}, "notes": ["The hull is built from a list of measured and predicted phases of these elements, in the same method. Most of those were relaxed by a learned potential and then loosely by DFT, which in a few left the potential's cell as it was.", "In our tests the cohesive energies of 22 transition metals missed by 0.4 eV per atom on average, and a compound carries its elements' errors in proportion.", "A label such as Ag1 counts that element's sites, in the structure's order.", "The formation energy is relative to fcc Ag, orthorhombic S₈, O₂ molecules and F₂ molecules.", "Our list of phases has no other structure of this formula, so none was compared.", "r²SCAN can choose the wrong magnetic order, or give one to a crystal that really has none."], "caution": "Some of these results are doubtful; see the notes after them.", "structure": {"cell": {"a": 10.24, "b": 7.819, "c": 8.965, "beta": 113.46}, "sites": [["Ag", "2a", 0, 0, 0], ["Ag", "2d", 0.5, 0, 0.5], ["S", "4e", 0.1467, 0.2193, 0.3306], ["S", "4e", 0.344, 0.7344, 0.2034], ["O", "4e", 0.0255, 0.2045, 0.174], ["O", "4e", 0.1465, 0.1186, 0.9108], ["O", "4e", 0.2101, 0.6906, 0.6798], ["O", "4e", 0.282, 0.1744, 0.3311], ["O", "4e", 0.3515, 0.6641, 0.0567], ["O", "4e", 0.4709, 0.6641, 0.7957], ["F", "4e", 0.114, 0.0833, 0.4392], ["F", "4e", 0.3585, 0.5747, 0.3134]], "relaxed_in": "r²SCAN", "before_relaxation": {"source": "a calculated one from the Materials Project", "space_group": "P2_1/c", "cell": {"a": 10.612, "b": 8.044, "c": 9.276, "beta": 113.73}, "sites": [["Ag", "2a", 0, 0, 0], ["Ag", "2d", 0.5, 0, 0.5], ["S", "4e", 0.1425, 0.2177, 0.3296], ["S", "4e", 0.3461, 0.7331, 0.207], ["O", "4e", 0.0287, 0.2029, 0.1732], ["O", "4e", 0.1372, 0.124, 0.905], ["O", "4e", 0.2144, 0.6985, 0.6842], ["O", "4e", 0.2771, 0.1746, 0.3385], ["O", "4e", 0.3564, 0.6692, 0.0645], ["O", "4e", 0.468, 0.6657, 0.8001], ["F", "4e", 0.1076, 0.0827, 0.4336], ["F", "4e", 0.3629, 0.572, 0.3125]]}}, "values": {"formation_energy_eV_per_atom": -1.32, "energy_above_hull_meV_per_atom": 0, "cohesive_energy_eV_per_atom": 3.83, "band_gap_eV": 0.66, "gap_is_direct": false, "least_direct_gap_eV": 0.95, "density_g_per_cm3": 3.09, "volume_Å3_per_atom": 14.97, "magnetic_order": "ferromagnetic", "kind_of_order_is_decided_in_this_method": false, "net_moment_μB_per_formula_unit": 1.0, "dimensions_of_bonding": 3, "is_polar": false, "nearest_neighbours_Å": {"S–O": 1.43, "S–F": 1.56, "Ag–O": 2.16}, "neighbours": {"Ag1 and Ag2": "6 O (4 at 2.16 to 2.20 and 2 at 2.54 to 2.59 Å) [AgO₆ octahedron, uneven bonds, angles 82 to 98°]", "S1 and S2": "3 O at 1.43 to 1.47 Å and 1 F at 1.56 to 1.57 Å", "O1, O2, O5 and O6": "1 S at 1.46 to 1.47 Å and 1 Ag at 2.16 to 2.20 Å (S–O–Ag 124 to 136°)", "O3 and O4": "1 S at 1.43 Å and 1 Ag at 2.54 to 2.59 Å (S–O–Ag 139 to 147°)", "F1 and F2": "1 S at 1.56 to 1.57 Å"}, "lowest_mixture_of_other_formulas": [{"formula": "AgSO4", "space_group": "C2/c", "share_of_atoms": 0.545, "formation_energy_eV_per_atom": -1.013, "structure_is_from": "the Materials Project"}, {"formula": "SO2F2", "space_group": "P4_12_12", "share_of_atoms": 0.455, "formation_energy_eV_per_atom": -1.636, "structure_is_from": "the Materials Project"}], "energy_above_that_mixture_meV_per_atom": -24}, "measured": ["The measured magnetic order is ferromagnetic (quoted by Domański et al., arXiv:2306.14163, 2023).", "The measured Weiss temperature is 34.1 K (quoted by Domański et al., arXiv:2306.14163, 2023).", "A real order can be non-collinear, or repeat over a longer distance than any of the few arrangements that are calculated."], "notes_on_the_results": {"notes": ["DFT reaches this structure both by itself and after a learned potential has taken the relaxation's first steps. No distortion of lower symmetry was looked for, except any that an order of spins or orbitals brings, so the crystal may be unstable against one.", "Through its 6 O, each Ag shares corners with 6 S. Through its 3 O and 1 F, each S shares corners with 3 Ag.", "The relaxed crystal is itself among the listed phases, one from the Materials Project, and the Materials Project or the COD lists a sample in its space group.", "The magnetic order is undecided, since the lowest states are too close to rank with confidence.", "The band gap runs from the top of the valence bands at Γ in the majority spin to the bottom of the conduction bands at Γ in the other. The least direct gap within one spin lies at Γ.", "Without a U, the gap in r²SCAN of a compound with moments on an open d shell can be several times too narrow."]}, "run_times": {"relaxation_and_ground_state": ["The learned potential PET-MAD, first guess at the structure, which DFT may not use (44 atoms): 16 s on 4 vCPUs (Intel Xeon).", "r²SCAN single point, 29 runs: from 8 s (44 atoms, 30 k-points, light settings) to 85 s (88 atoms, 40 k-points, spin-polarised) on 16 vCPUs (AMD EPYC), summing to 16 min.", "r²SCAN relaxation, 2 runs (44 atoms, spin-polarised): 35 s (16 k-points, 7 steps) and 58 s (30 k-points, 9 steps) on 16 vCPUs (AMD EPYC).", "r²SCAN single point with band energies, 2 runs (44 atoms, 80 k-points, spin-polarised): 31 s (bands at 5 k-points) and 88 s (bands at 92 k-points) on 16 vCPUs (AMD EPYC).", "Together these used 5.3 vCPU-hours."]}}